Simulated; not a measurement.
{"material": "amorphous TiO₂", "defect": "interstitial H", "method": "These results are calculated by density functional theory, in the hybrid HSE06 unless a key names another functional. The film is modelled by 6 periodic cells, with no surface, which were chosen from 8 for a low energy and a wide gap. First the learned potential PET-MAD-S 1.6 quenched them from the melt at about 50 K/ps, with springs to keep hot anions from pairing. r²SCAN then aged each by keeping whichever of over 100 local disturbances lowered it, and r²SCAN+rVV10 relaxed it to zero stress. Plain r²SCAN then relaxed its atoms once more. Each site is a random hollow of a cell. The film only relaxes about the defect, and isn't melted or annealed with it, so an impurity that was there during growth may be bonded otherwise. The search can move the defect by a bond or more, and to another place at each charge. Our plane-wave PAW DFT code relaxed each charge at fixed volume and spin, first in r²SCAN (500 eV) from distorted starts and from the neighbouring charges' structures, and then in HSE06 (450 eV) from the best of those, at Γ. Spin–orbit coupling and zero-point motion are left out. Charged cells have Kumagai and Oba's correction, and vertical levels that of Gake et al., both in our own code, with the film's dielectric constants from perturbation theory in r²SCAN, at Γ in one to three of its cells. A carrier that is trapped away from the defect gets a point charge of its own, even in a neutral cell. Where such a neutral has one pair and no spin, the defect's point charge is shifted by the dipole of the ions' moves. With a distant carrier the correction is rough, and can be off by more than the error stated below.", "known_error": "In our tests, mostly on vacancies, H and main-group guests in oxides and nitrides, a site's thermodynamic level in HSE06 moved by 0.05 eV in VASP at the same structures (root mean square), by 0.2 in a cell four times as large, and by 0.2 with 60% more starts, which moved a mean of six sites by 0.1. Most hardly moved, and a few by 1 eV or more. Those starts moved HSE06's vertical levels by 0.4 eV, and formation energies in both HSE06 and r²SCAN by 0.2, apart from two sites in Si₃N₄. Where we compared them, HSE06's gaps of such cells lay from about 1.5 eV under measured ones (SiO₂ and AlN) to about 1 over (Nb₂O₅), so whether a level near an edge is in a real film's gap isn't settled.", "check_against_measurements": "In HSE06, eleven vertical levels in amorphous oxides were 0.9 eV from measured absorption, photoemission and detrapping energies (root mean square), which misses our bar of 0.6, though an absorption also has the attraction that these leave out. The error in a change was 1.2 eV, against 2.1 for predicting none. HSE06's thermodynamic levels in two silicate glasses failed against redox potentials in melts: under 80% of pairs were in order, and changes were worse than predicting none. A melt compensates each charge and these cells don't, and the errors follow the defect's charge, by about 1 eV for each unit.", "definitions": "A level is the Fermi level at which two relaxed charges are equal in energy, whatever barrier lies between them. A vertical level keeps the atoms of its first charge, and has no attraction between electron and hole. Each method's edges are its own highest filled and lowest empty levels of the same cell with nothing added. They can be tail states, and they and the film's own traps can lie on the miscoordinated atoms that a fast quench leaves. U is the level at which a charge gains an electron less that at which it loses one. It is given only at sites where every carrier is on or beside the defect, so its mean needn't be the difference of the mean levels. A carrier counts as spread if under about half of it lies in a sphere of 15 atoms' volume. So small a cell can't hold a shallow, hydrogen-like state. A state with no unpaired electron is spin-restricted. Each method has its own state of each charge, which is the lowest that it found before any correction, except that one with a spread carrier has to be 0.7 eV lower to count, and one with a carrier trapped elsewhere 0.5 eV. Charges that weren't tried can be lower, as the film itself can trap further carriers. A bond is any contact within 0.45 Å of the covalent radii's sum that no third atom bridges at over 80°. But two cations, or two anions, that have two N or O neighbours in common count as bonded only if they share a filled orbital near the gap. Formation energies have the Fermi level at the method's own valence edge, and exchange atoms with H₂ molecules. They leave out what the glass itself gained, where undoing the defect shows a gain. An atom's spin or share is that in its Voronoi cell. Where a state lists contacts between the film's cations, two that have an N or O neighbour in common appear only if they share a filled orbital near the gap. A real bond can be missing from that list.", "charges_tried": ["+1", "0", "−1"], "site": "8 of 12", "place_angstrom": [5.45, 1.57, 2.66], "the_host_cells_atoms_by_number_of_bonds_in_r2scan": {"O": {"2": 16, "3": 46, "4": 10}, "Ti": {"5": 8, "6": 26, "7": 2}}, "structure_before_relaxing_made_from_the_r2scan_host": {"lattice_angstrom": [[10.793, -0.065, -0.27], [-0.067, 10.968, -0.284], [-0.276, -0.288, 10.715]], "positions_angstrom": {"O1": [7.68, 6.9, 1.8], "O2": [7.91, 8.21, 5.47], "O3": [10.62, 1.47, -0.19], "O4": [2.48, 8.18, 9.56], "O5": [7.06, 0.1, 5.81], "O6": [9.34, 9.24, 10.44], "O7": [0.48, 2.34, 2.52], "O8": [8.64, 2.74, 4.87], "O9": [9.69, 10.28, 5.7], "O10": [10.11, 0.92, 4.14], "O11": [2.57, 9.88, 7.36], "O12": [8.84, 8.46, 7.78], "O13": [8.07, 4.98, 10.7], "O14": [4.33, 8.24, 6.93], "O15": [4.32, 9.82, 9.29], "O16": [4.97, 2.05, 4.67], "O17": [9.86, 8.01, 3.84], "O18": [8.25, 10.81, 8.24], "O19": [2.88, 0.3, 4.16], "O20": [3.62, 3.24, 7.32], "O21": [2.43, 6.11, 8.13], "O22": [8.29, 9.58, 2.93], "O23": [10.29, 6.23, 5.7], "O24": [3.7, 8.66, 4.06], "O25": [3.19, 6.56, 1.28], "O26": [7.42, 1.4, 3.32], "O27": [0.3, 3.58, 5.52], "O28": [8.16, 3.48, 1.76], "O29": [2.38, 2.29, 10.95], "O30": [8.43, 4.74, 6.47], "O31": [6.6, 2.62, 6.76], "O32": [1.12, 6.57, 0.01], "O33": [5.7, 4.17, 8.3], "O34": [7.05, 7.51, 9.61], "O35": [1.03, 5.68, 3.93], "O36": [1.36, 1.11, 6.26], "O37": [6.39, 9.19, 7.71], "O38": [5.96, 7.65, 3.84], "O39": [5.81, 10.2, 2.46], "O40": [5.01, 2.38, 9.98], "O41": [9.69, 2.17, 7.36], "O42": [9.18, 0.67, 1.75], "O43": [7.97, 2.4, 9.58], "O44": [7.0, 10.34, -0.1], "O45": [4.77, 6.48, 9.31], "O46": [5.75, 0.61, 8.55], "O47": [2.72, 3.16, 4.46], "O48": [0.59, 8.34, 7.14], "O49": [8.39, 5.83, 3.86], "O50": [1.73, 4.38, 1.92], "O51": [5.93, 4.85, 0.42], "O52": [4.22, 0.58, 0.74], "O53": [0.42, 10.17, 2.49], "O54": [2.4, 7.18, 5.72], "O55": [1.58, -0.3, 0.36], "O56": [0.13, 0.1, 8.54], "O57": [4.55, 3.57, 2.22], "O58": [5.46, 7.79, 1.02], "O59": [10.3, 5.99, 1.4], "O60": [1.02, 9.45, 4.84], "O61": [9.71, 6.04, 8.53], "O62": [3.93, 5.65, 4.1], "O63": [3.25, 9.34, 1.69], "O64": [4.84, 5.87, 6.65], "O65": [3.21, 4.57, 9.9], "O66": [4.19, 0.79, 6.79], "O67": [9.92, 4.03, 3.16], "O68": [1.45, 7.81, 3.03], "O69": [10.62, 3.69, 10.07], "O70": [6.11, 4.32, 4.86], "O71": [7.11, 6.44, 7.26], "O72": [6.73, 1.64, 0.95], "Ti73": [6.8, 1.71, 5.08], "Ti74": [9.37, 1.26, 8.88], "Ti75": [3.12, 1.49, 5.43], "Ti76": [2.88, 6.72, -0.52], "Ti77": [1.0, 2.9, 0.78], "Ti78": [0.69, 7.38, 4.84], "Ti79": [9.46, 4.66, 4.98], "Ti80": [4.55, 10.14, 7.52], "Ti81": [5.34, 11.38, 10.14], "Ti82": [0.75, 10.3, 6.89], "Ti83": [3.88, 4.9, 8.06], "Ti84": [4.17, 7.09, 5.09], "Ti85": [10.0, 9.93, 3.7], "Ti86": [7.85, 7.73, 3.62], "Ti87": [5.73, 7.37, 8.01], "Ti88": [4.15, 3.65, 0.41], "Ti89": [9.19, 2.19, 3.0], "Ti90": [4.51, 3.84, 3.96], "Ti91": [1.5, 6.31, 1.97], "Ti92": [8.02, 9.75, 6.44], "Ti93": [6.54, 4.63, 6.6], "Ti94": [3.15, 10.07, -0.01], "Ti95": [9.02, 6.75, 7.08], "Ti96": [10.62, 10.78, 0.53], "Ti97": [1.13, 3.84, 3.64], "Ti98": [7.22, 3.37, 0.14], "Ti99": [9.9, 5.3, 10.18], "Ti100": [4.94, 8.68, 2.54], "Ti101": [7.38, 0.04, 2.01], "Ti102": [5.18, 2.3, 7.91], "Ti103": [2.29, 7.95, 7.55], "Ti104": [6.54, 6.63, 0.21], "Ti105": [10.45, 1.89, 5.76], "Ti106": [2.18, 9.62, 3.31], "Ti107": [7.88, 9.18, 9.34], "Ti108": [8.73, 5.3, 2.02], "H109": [5.45, 1.57, 2.66]}}, "gap_in_hse06_ev": 4.27, "gap_in_r2scan_ev": 3.01, "levels": [{"charges": "+1/0", "above_valence_edge_in_hse06_ev": 3.87, "below_conduction_edge_in_hse06_ev": 0.4, "above_valence_edge_in_r2scan_ev": 3.31, "notes_on_hse06": ["Here the spin changes on the atoms beside the H, and hardly on the H itself."]}, {"charges": "0/−1", "above_valence_edge_in_hse06_ev": 3.63, "below_conduction_edge_in_hse06_ev": 0.65, "above_valence_edge_in_r2scan_ev": 2.68, "notes_on_hse06": ["Here a carrier lies mainly on the film's atoms beyond the defect's first neighbours at charge −1, in a trap that the film has anyway or that the defect made."]}, {"charges": "+1/−1", "above_valence_edge_in_hse06_ev": 3.75, "below_conduction_edge_in_hse06_ev": 0.52, "above_valence_edge_in_r2scan_ev": 2.99, "notes_on_hse06": ["Here a carrier lies mainly on the film's atoms beyond the defect's first neighbours at charge −1, in a trap that the film has anyway or that the defect made."]}], "vertical_levels": [{"from_charge": "0", "to_charge": "+1", "above_valence_edge_in_hse06_ev": 2.27, "below_conduction_edge_in_hse06_ev": 2.0}], "states_in_hse06": [{"charge": "+1", "unpaired_electrons": 0, "carriers": "on or beside the defect", "lowest_of_the_charges_tried_at_fermi_levels": "below 3.75 eV", "formation_energy_in_hse06_ev": -3.89, "formation_energy_in_r2scan_ev": -3.06, "correction_included_in_hse06_ev": 0.07, "bonds_of_the_added_H": "O at 0.96 Å", "other_minima": [{"uncorrected_energy_over_this_in_hse06_ev": 0.15, "unpaired_electrons": 0}], "unpaired_electrons_tried_in_either_method": [0], "starts": {"HSE06": 2, "r²SCAN": 25}, "largest_force_ev_per_angstrom": 0.045, "relaxed_positions_of_atoms_that_moved_over_0.15_angstrom": {"O15": [4.16, 10.1, 9.31], "O52": [4.3, 0.56, 0.91], "H109": [4.38, 0.8, 1.84]}}, {"charge": "0", "unpaired_electrons": 1, "carriers": "on or beside the defect", "formation_energy_in_hse06_ev": -0.02, "formation_energy_in_r2scan_ev": 0.24, "bonds_of_the_added_H": "O at 0.97 Å", "atoms_with_most_spin": [{"atom": "Ti75", "spin": 0.88, "from_the_added_atom_angstrom": 2.5, "bonds": "O at 1.89, O at 2.02, O at 2.03, O at 2.08, O at 2.16, O at 2.39 Å"}], "other_minima": [{"uncorrected_energy_over_this_in_hse06_ev": -0.33, "unpaired_electrons": 1, "carriers": "some trapped elsewhere in the film"}], "unpaired_electrons_tried_in_either_method": [1], "starts": {"HSE06": 2, "r²SCAN": 23}, "largest_force_ev_per_angstrom": 0.033, "relaxed_positions_of_atoms_that_moved_over_0.15_angstrom": {"O19": [2.96, 0.37, 3.97], "Ti75": [3.15, 1.63, 5.56], "H109": [3.67, 0.6, 3.36]}}, {"charge": "−1", "unpaired_electrons": 2, "carriers": "some trapped elsewhere in the film", "lowest_of_the_charges_tried_at_fermi_levels": "above 3.75 eV", "formation_energy_in_hse06_ev": 3.61, "formation_energy_in_r2scan_ev": 2.92, "correction_included_in_hse06_ev": 0.01, "bonds_of_the_added_H": "O at 0.97 Å", "atoms_with_most_spin": [{"atom": "Ti75", "spin": 0.88, "from_the_added_atom_angstrom": 2.5, "bonds": "O at 1.90, O at 2.01, O at 2.03, O at 2.08, O at 2.18, O at 2.39 Å"}, {"atom": "Ti89", "spin": 0.78, "from_the_added_atom_angstrom": 5.5, "bonds": "O at 2.02, O at 2.04, O at 2.04, O at 2.06, O at 2.09, O at 2.10, O at 2.17 Å"}], "other_minima": [{"uncorrected_energy_over_this_in_hse06_ev": 0.03, "unpaired_electrons": 0}, {"uncorrected_energy_over_this_in_hse06_ev": 0.16, "unpaired_electrons": 0}], "unpaired_electrons_tried_in_either_method": [0, 2], "starts": {"HSE06": 3, "r²SCAN": 20}, "largest_force_ev_per_angstrom": 0.042, "relaxed_positions_of_atoms_that_moved_over_0.15_angstrom": {"O19": [2.96, 0.37, 3.98], "Ti75": [3.13, 1.63, 5.56], "H109": [3.68, 0.6, 3.38]}}]}